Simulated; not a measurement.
{"formula": "CuGaCl4", "space_group": "P-42c", "property": "Bader charges", "method": {"name": "r²SCAN, with Bader's analysis of the density", "program": "our DFT code", "known_error": "In our tests on over 100 crystals, our DFT code's and VASP's mean charges of an element differed by 0.01 e in the median, and by about 0.3 e at most, in perchlorates, where our DFT code's match a calculation with all the electrons."}, "notes": ["A Bader charge is not an oxidation state: in a salt it's usually smaller, and in an alloy it also counts how the atoms share the space.", "Our own script averages the atoms' charges, and gives any maximum of the density on a bond between two like atoms of a non-metal or metalloid to those atoms.", "The remaining notes are on the crystal's structure and ground state.", "r²SCAN puts Cu's and Ag's filled d levels too high, so such a compound's gap is typically 1 to 2 eV too narrow, and can close."], "values": {"mean_charges_e": {"Cu": 0.67, "Ga": 1.64, "Cl": -0.58}, "mean_basin_volumes_Å3": {"Cu": 15.0, "Ga": 11.1, "Cl": 30.9}}, "structure": {"cell": {"a": 5.43, "c": 10.141}, "sites": [["Cu", "2e", 0, 0, 0], ["Ga", "2b", 0.5, 0, 0.25], ["Cl", "8n", 0.2358, 0.2665, 0.6261]], "relaxed_in": "r²SCAN", "starting_structure": "a measured one from the Crystallography Open Database"}, "ground_state": {"method": "r²SCAN", "program": "our DFT code", "energy_above_hull_meV_per_atom": 0, "magnetic_order": "none"}, "run_times": {"this_property": ["Our DFT code, r²SCAN single point with Bader charges (12 atoms, 128 k-points): 17 s on 4 vCPUs (AMD EPYC)."]}}